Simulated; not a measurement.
{"formula": "K2PdBr2Cl2", "space_group": "Cmmm", "property": "refractive index and optical absorption", "method": {"name": "r²SCAN+rVV10 by independent particles, moved to HSE06's gap, without excitons, local fields, phonons or spin–orbit coupling", "program": "dft", "known_error": "In our tests on 54 crystals with direct gaps over 1.2 eV, it missed the refractive index measured below the gap by 3% on average, while Abbe numbers were about a quarter too high, and absorption near the edge was often only half the measured."}, "notes": ["If this gap lies between the filled and the empty d levels of Pd, excitations within that shell can absorb light far below it.", "The onsets share the error of HSE06's gap. We have no test on such crystals, and in our tests on nine compounds of Pd, Pt or Ir without moments, none an oxide, fluoride or chloride, HSE06 missed the measured gap by 0.3 eV on average, either way.", "Coordinates of k are in the reciprocal axes of the conventional cell.", "The remaining notes are on the crystal's structure and ground state.", "In our tests on compounds of Rh, Ir, Pd, Pt or Au with oxygen or a halogen, the gap in r²SCAN+rVV10 was typically 30 to 50% narrower than HSE06's, which may itself be too wide."], "values": {"refractive_index_at_long_wavelengths": 1.81, "electronic_permittivity": 3.26, "refractive_index_at_589_nm": 1.86, "refractive_index_at_589_nm_by_polarisation": {"along a": 2.01, "along b": 1.9, "along c": 1.66}, "birefringence_at_long_wavelengths": 0.289, "birefringence_at_589_nm": 0.355, "abbe_number": null, "onset_of_direct_absorption_at_1_per_μm_eV": 3.59, "onset_above_band_gap_eV": 1.07, "onset_of_direct_absorption_at_10_per_μm_eV": 4.19, "direct_absorption_at_589_nm_per_μm": 0, "efficiency_of_an_ideal_solar_cell_0.5_μm_thick_by_direct_absorption_percent": 1.2}, "structure": {"cell": {"a": 9.521, "b": 10.661, "c": 4.12}, "sites": [["K", "4e", 0.25, 0.25, 0], ["Pd", "2c", 0.5, 0, 0.5], ["Br", "4h", 0.2419, 0, 0.5], ["Cl", "4j", 0, 0.2828, 0.5]], "relaxed_in": "r²SCAN+rVV10", "starting_structure": "a calculated one, made by putting other elements into a structure from the Materials Project or the Crystallography Open Database and relaxing it with the learned potential PET-OMat"}, "ground_state": {"method": "r²SCAN+rVV10", "program": "dft", "energy_above_hull_meV_per_atom": 0, "magnetic_order": "none"}, "notes_on_the_results": {"notes": ["Every transition is moved up by 1.16 eV, which makes the least direct gap 2.52 eV, as in HSE06. That is also its band gap.", "The transition across r²SCAN+rVV10's least direct gap, at the zone-boundary point k = (0, 1, 0), is forbidden or nearly so: its Kane energy 2|p|²/m is under 0.01 eV. The first transition at that point whose mean Kane energy is 1 eV or more lies 1.85 eV higher.", "Direct absorption that is under 1 per μm, but can still matter in a thick piece, begins at the least direct gap of 2.52 eV.", "Some polarisation reaches 1 per μm at 3.37 eV, and at 5.85 eV all of them do, a spread of 2.48 eV. By axis, it is first reached at 3.98 eV along a, 3.37 eV along b and 5.85 eV along c.", "Up to 10 eV, the mean ε₂, smoothed by 0.1 eV, has peaks of 4.6 at 4.4 eV and 2.9 at 5.8 eV.", "The mean index rises by 0.0491 from 656 to 486 nm, for an Abbe number of 17.6, which doesn't count, since the crystal absorbs at or near those wavelengths.", "Sunlight (AM1.5G) offers 6.0 mA/cm² above the band gap of 2.52 eV, of which a film 500 nm thick on a mirror, with no reflection at its front, absorbs 0.6. With only the radiative loss of a perfect absorber with that gap, a film's efficiency would be 1.2%."]}, "run_times": {"this_property": ["HSE06 single point with band energies (7 atoms, 105 k-points, bands at 7 k-points): 21 s on 16 vCPUs (Intel Xeon).", "r²SCAN+rVV10 single point with independent-particle optics (7 atoms, 72 k-points, 36-point k-mesh for the optics, 75 bands, k·p interpolation between the k-points): 16 s on 4 vCPUs (AMD EPYC).", "r²SCAN+rVV10 single point with independent-particle optics (7 atoms, 72 k-points, 1 k-point for the optics, 17 empty bands): 8 s on 4 vCPUs (AMD EPYC).", "Together these used 7.2 vCPU-minutes."]}}